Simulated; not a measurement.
{"subject": "2H-MoTe₂ with Cr on 4.17% of the Mo sites (5.4×10²⁰ cm⁻³)", "series": ["Dopants on 4.17% of the Mo sites of 2H-MoTe₂ (5.4×10²⁰ cm⁻³)", "Cr on Mo in 2H-MoTe₂"], "host": {"name": "2H-MoTe₂", "space_group": "P6_3/mmc", "conventional_vectors_ang": {"a": [3.542, 0.0, 0.0], "b": [-1.771, 3.068, 0.0], "c": [0.0, 0.0, 14.181]}, "about": "Its lattice was relaxed beforehand in our DFT code, with r²SCAN+rVV10. It's the bulk layered crystal, and not a monolayer. Where the cell has several layers, only one holds a dopant.", "conduction_edge_at": "0.58 of the way from Γ to K", "valence_edge_at": "Γ"}, "cell": {"about": "One neutral dopant in a periodic cell with the undoped lattice, so the dopants form an ordered array, all of them substitutional, with no pairs, clusters or compensating defects. It doesn't show whether so much can be dissolved, or how much of it would be active in a real sample. In particular, one neutral dopant can't form a negative DX centre by taking another's electron.", "formula": "Mo23Te48Cr", "nearest_dopants_apart_ang": 12.3, "vectors_ang": [[0.0, 12.271, 0.0], [-10.627, 6.135, 0.0], [0.0, 0.0, 14.181]]}, "structure": {"method": "r²SCAN+rVV10 in VASP 6.6.1 (our patched build), on a k-mesh of 3×3×3, through Γ, with our own optimiser. PBEsol first relaxed 6 starts with no symmetry in a cell of 72 atoms: the dopant on its site, with its neighbours moved out or in, with a bond broken in either of two ways, and shaken. r²SCAN+rVV10 then relaxed the lowest few there, each with the symmetry that it nearly had, and the best once more with no symmetry and a bond stretched. A form with less symmetry is taken only if it's lower by about 0.03 eV. In r²SCAN+rVV10, a dopant whose valence differs from the replaced atom's began with a moment, and unless one is given lost it, or was lower without it. A hybrid's own relaxation, which wasn't run, might trap a carrier that this leaves free. Cr was also relaxed from a moment, since it can have one that the host's opposite moments cancel. The majority spin is then the dopant's.", "site": "Mo site, beside 6 Te", "point_group": "-6m2", "keeps_the_site's_symmetry": true, "dopant's_move_ang": 0.0, "bonds_ang": ["Te 2.681", "Te 2.681", "Te 2.681", "Te 2.681", "Te 2.681", "Te 2.681"], "moment_bohr_magnetons": "0.1 or less in the whole cell", "the_replaced_atom's_bonds_ang": ["Te 2.722", "Te 2.722", "Te 2.722", "Te 2.722", "Te 2.722", "Te 2.722"], "atoms_near_the_dopant_ang": ["Cr 0.000 0.000 0.000", "Te 0.000 2.030 1.752", "Te 0.000 2.030 -1.752", "Te -1.758 -1.015 1.752", "Te -1.758 -1.015 -1.752", "Te 1.758 -1.015 1.752", "Te 1.758 -1.015 -1.752", "Mo -1.796 3.108 0.000", "Mo 3.590 0.002 0.000", "Mo 1.796 3.108 0.000", "Mo -1.793 -3.110 0.000", "Mo -3.590 0.002 0.000", "Mo 1.793 -3.110 0.000"]}, "lattice_strain": {"method": "r²SCAN+rVV10 in VASP 6.6.1 (our patched build): the doped cell's stress, less the undoped cell's and corrected for the plane waves' cutoff and the forces left on its atoms, over the host's stiffness. This is the strain that would free the cell, to first order, averaged over the dopant's orientations. It includes the free carriers' own effect. The bands below are at the undoped lattice, and the gap's further change is the undoped host's under this strain, in r²SCAN+rVV10.", "known_error": "Against measured lattices, for 17 dopants in Si, Ge, diamond, GaAs, GaSb and two oxides, the median error in the strain over the dopants' density was 0.25 Å³, or 9%, with every sign right, which passed our check. In those oxides, Nb's in SrTiO₃ was 1% too large, and Sn's in In₂O₃ 37% too small. It has no layered host.", "mean_linear_strain_percent": 0.025, "by_axis_percent": {"across c": 0.097, "along c": -0.121}, "linear_strain_over_the_dopants'_density_ang3": 0.45, "gap's_further_change_eV": -0.009}, "bands": {"method": "Each method is a self-consistent run in VASP 6.6.1 (our patched build) on the structure above, with a Gaussian smearing of 0.08 eV and no spin–orbit coupling. Our own script unfolds its orbitals by projecting them on the host's Bloch states. A doped cell's band edge is where most of the weight of the host's edge state has gone, so the dopant's own states may lie in the gap beyond it. Where the dopant splits degenerate states, an edge or valley is the mean of those that fold onto one k-point of the cell. Changes are from the same cell with no dopant, and an edge's own shift is against the mean potential at the cores of the host's atoms beyond the dopant's neighbours. A share on an atom is that of the weight within all the atoms' spheres. Carriers count as free where over half of their orbital (or 35%, if that gives a whole number of them) lies on the host's few states nearest the edge, or nearly all on its nearest dozen, and the edge itself holds some. Two filled orbitals that share one such state evenly count as one. The plane waves reach 430 eV, with the PAW files Cr_sv_GW, Mo_sv and Te_GW. The structure and its strain were calculated with Cr_pv. Levels are from the doped cell's valence edge, and their ranges are over the k-points that were run. The dopant's own are the states with over a quarter of their weight on it, within the energies that were looked at. For these levels, an edge that isn't well defined is taken as the undoped cell's, aligned by the potential at the cores, or, in a cell with no free carriers or partly filled band, as its lowest empty level, if that is higher.", "known_error": "For 11 isovalent dopants in tetrahedral hosts and In₂O₃, HSE06's change of gap, with the lattice free, always had the measured sign, and a median error of 0.02 eV, or 18% (15 to 34% in the meta-GGAs). It missed our check on the differences between one host's dopants. In our tests on F in ZnO and Al in Si, a cutoff of 620 eV with finer grids moved the meta-GGAs' change of gap, Fermi level and mass by at most 1%. For Al in 54 atoms of Si, a finer k-mesh moved HSE06's by 3%, 1% and under 1%. The array's shape matters. For 147 dopants in two shapes of cell, scaled to one concentration, r²SCAN's change of gap differed by a median of 0.012 eV (28% of it), and for one in ten by over 0.04 eV, or more than its own size.", "r²SCAN, a meta-GGA": {"k_mesh": "3×3×3, through Γ", "spin": "It was started with a moment, and the array's moments are all parallel. An edge's level is the two spins' mean.", "outcome": "It gives no free carriers.", "moment_bohr_magnetons": {"cell": 0.0, "in_the_dopant's_sphere": 2.28, "in_its_neighbours'": -0.65}, "undoped_gap_eV": 0.878, "conduction_edge": {"note": "It isn't well defined, since the dopant spreads its weight over levels that lie well apart.", "split_in_the_minority_spin_between": [{"shift_eV": -0.06, "weight_percent": 36}, {"shift_eV": 0.025, "weight_percent": 47}, {"shift_eV": 0.102, "weight_percent": 9}]}, "valence_edge": {"shift_eV": -0.046, "weight_kept_percent": 84, "on_the_dopant_percent": 2.6, "split_in_the_majority_spin_between": [{"shift_eV": -0.074, "weight_percent": 84}, {"shift_eV": 0.56, "weight_percent": 13}], "minority_spin_over_majority_eV": 0.057}, "gap_between_the_cell's_filled_and_empty_bands_at_the_k_points_run_eV": 0.577, "next_valleys": [{"band": "conduction", "at": "K", "from_the_edge_when_undoped_eV": 0.139, "change_eV": null}, {"band": "valence", "at": "K", "from_the_edge_when_undoped_eV": 0.071, "change_eV": -0.037}], "impurity_bands_in_the_gap": [{"spin": "majority", "mean_eV": 0.78, "range_eV": [0.61, 0.9], "filled_percent": 0, "on_the_dopant_percent": 15, "on_its_neighbours_percent": 11, "can_hold_electrons": 2}], "energies_looked_at_eV": [-1.1, 1.8]}, "TASK, a meta-GGA made for band gaps": {"k_mesh": "3×3×3, through Γ", "spin": "It was started with a moment, and the array's moments are all parallel. An edge's level is the two spins' mean.", "outcome": "It gives no free carriers.", "moment_bohr_magnetons": {"cell": 0.0, "in_the_dopant's_sphere": 2.75, "in_its_neighbours'": -0.83}, "undoped_gap_eV": 1.085, "conduction_edge": {"note": "It isn't well defined, since the dopant spreads its weight over levels that lie well apart.", "split_in_the_majority_spin_between": [{"shift_eV": -0.236, "weight_percent": 25}, {"shift_eV": 0.057, "weight_percent": 38}, {"shift_eV": 0.155, "weight_percent": 18}, {"shift_eV": 0.209, "weight_percent": 11}]}, "valence_edge": {"shift_eV": -0.045, "weight_kept_percent": 85, "on_the_dopant_percent": 2.0, "split_in_the_majority_spin_between": [{"shift_eV": -0.071, "weight_percent": 85}, {"shift_eV": 0.676, "weight_percent": 12}], "minority_spin_over_majority_eV": 0.051}, "gap_between_the_cell's_filled_and_empty_bands_at_the_k_points_run_eV": 0.68, "next_valleys": [{"band": "conduction", "at": "K", "from_the_edge_when_undoped_eV": 0.027, "change_eV": null}, {"band": "valence", "at": "K", "from_the_edge_when_undoped_eV": 0.04, "change_eV": -0.029}], "impurity_bands_in_the_gap": [{"spin": "majority", "mean_eV": 0.92, "range_eV": [0.72, 0.99], "filled_percent": 0, "on_the_dopant_percent": 13, "on_its_neighbours_percent": 12, "can_hold_electrons": 3}, {"spin": "minority", "mean_eV": 1.08, "range_eV": [0.86, 1.2], "filled_percent": 0, "on_the_dopant_percent": 0, "on_its_neighbours_percent": 3, "can_hold_electrons": 1}], "energies_looked_at_eV": [-1.1, 2.0]}, "LAK, a meta-GGA made for gaps and bonding": {"k_mesh": "3×3×3, through Γ", "spin": "It was started with a moment, and the array's moments are all parallel. An edge's level is the two spins' mean.", "outcome": "It gives no free carriers.", "moment_bohr_magnetons": {"cell": 0.0, "in_the_dopant's_sphere": 2.38, "in_its_neighbours'": -0.68}, "undoped_gap_eV": 0.941, "conduction_edge": {"note": "It isn't well defined, since the dopant spreads its weight over levels that lie well apart.", "split_in_the_minority_spin_between": [{"shift_eV": -0.084, "weight_percent": 29}, {"shift_eV": 0.016, "weight_percent": 55}]}, "valence_edge": {"shift_eV": -0.054, "weight_kept_percent": 85, "on_the_dopant_percent": 2.1, "split_in_the_majority_spin_between": [{"shift_eV": -0.07, "weight_percent": 85}, {"shift_eV": 0.664, "weight_percent": 12}], "minority_spin_over_majority_eV": 0.033}, "gap_between_the_cell's_filled_and_empty_bands_at_the_k_points_run_eV": 0.669, "next_valleys": [{"band": "conduction", "at": "K", "from_the_edge_when_undoped_eV": 0.172, "change_eV": null}, {"band": "valence", "at": "K", "from_the_edge_when_undoped_eV": 0.025, "change_eV": -0.037}], "impurity_bands_in_the_gap": [{"spin": "majority", "mean_eV": 0.89, "range_eV": [0.72, 1.01], "filled_percent": 0, "on_the_dopant_percent": 14, "on_its_neighbours_percent": 11, "can_hold_electrons": 2}], "energies_looked_at_eV": [-1.1, 1.8]}, "no_result": {"HSE06": "It wasn't run in this cell."}, "agreement": "The methods agree on the number of free carriers."}, "run_times": ["PBEsol relaxation of a doped cell in VASP, 6 runs (72 atoms): 651 to 1,520 s each on 16 vCPUs (AMD EPYC, Intel Xeon).", "r²SCAN+rVV10 relaxation of a doped cell in VASP, 3 runs (72 atoms): 1,042 to 5,210 s each on 32 vCPUs (AMD EPYC, Intel Xeon).", "r²SCAN bands of the doped cell in VASP (72 atoms): 3,004 s on 32 vCPUs (AMD EPYC).", "r²SCAN bands of the undoped cell in VASP (72 atoms): 1,180 s on 32 vCPUs (AMD EPYC).", "TASK bands of the doped cell in VASP (72 atoms): 2,229 s on 32 vCPUs (Intel Xeon).", "TASK bands of the undoped cell in VASP (72 atoms): 1,062 s on 32 vCPUs (AMD EPYC).", "LAK bands of the doped cell in VASP (72 atoms): 2,477 s on 32 vCPUs (Intel Xeon).", "LAK bands of the undoped cell in VASP (72 atoms): 1,433 s on 32 vCPUs (Intel Xeon).", "r²SCAN+rVV10 stress of the doped cell in VASP (72 atoms): 4,351 s on 32 vCPUs (AMD EPYC).", "r²SCAN+rVV10 stress of the undoped cell in VASP (72 atoms): 1,486 s on 32 vCPUs (AMD EPYC)."]}